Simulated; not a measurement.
{"material": "amorphous In₀.₆La₀.₄O₁.₅ on GaN", "family": "amorphous insulators on GaN and silicon carbide", "design": {"channel": "GaN", "host": "In", "guest": "La", "share": 0.4, "nitrogen": 0}, "what": "one cell of amorphous In₀.₆La₀.₄O₁.₅", "formula": "In25La17O63", "method": "Quenched from the melt with the learned potential PET-MAD, which also gave the vibrations, and relaxed with its cell in r²SCAN (our DFT code). The gap with vibrations is from one snapshot, so its difference from the gap at rest is noisy. A gap is at Γ. It passes over one filled level for every 20 anions, and up to as many empty ones that are spread over fewer than ten atoms. The optical permittivity is from r²SCAN in VASP.", "check_against_measurements": {"summary": "Barriers for holes were compared with 18 photoemission values from three groups, mostly of simple oxides on GaN. A change of insulator within one group's values was 0.63 eV off, against 1.03 eV for predicting no change, but among the metal oxides alone it was hardly better than predicting no change. Barriers for electrons failed the same check (1.6 eV off, no better than no change), and oxynitrides, the interface's own dipole and the other properties are unchecked.", "properties": {"barrier for holes": {"bar": "missed, with an error in a change of 0.63 eV, where 0.5 was allowed and predicting no change gives 1.03", "least_change_taken_as_resolved": "0.65 eV"}}, "failed": {"barrier for electrons": "an error in a change of 1.63 eV, against a bar of 0.50 and 1.60 for predicting no change"}}, "known_limit": "Against 12 measured cases on GaN and SiC, ten of this method's conduction edges were within about 0.8 eV, as often high as low. MgO's was about 3 eV too low, and that of an oxide of Al and Ti 1.5 eV too high. So a change in the barrier for electrons between insulators was no better than predicting none.", "caveats": ["By our own rule, a cell is partly crystallised if its cations' strongest Bragg peak is over half a perfect crystal's. Glassy ones have 0.15 to 0.4 of it, and some lie between.", "The hybrid's gaps of these glasses can miss those of real films by about 2 eV either way. Silica's is 9.9 eV against a measured 8.9 (Afanas'ev and Stesmans, 2000), and MgO's barriers on GaN are 2.3 eV for holes and 0.1 for electrons, against a measured 1.2 and 2.8 (Supardan and colleagues, 2019)."], "quench_ps": 13.8, "partly_crystallised": false, "density_g_cm3": 6.213, "optical_permittivity_zz": 4.126, "gap_ev": {"r2scan": 2.387, "hse06": 3.306, "dielectric_dependent_pbe0": 3.967, "dielectric_dependent_pbe0_with_vibrations": 3.796}, "cations": {"In": {"anions_around": 5.24, "median_bond_angstrom": 2.151}, "La": {"anions_around": 6.647, "median_bond_angstrom": 2.472}}, "largest_force_left_ev_angstrom": 0.048, "structure_from_learned_potential": {"lattice_angstrom": [[11.864, 0.0, 0.0], [0.0, 11.864, 0.0], [0.0, 0.0, 11.864]], "sites_fractional": [["O", 0.1291, 0.0346, 0.6365], ["O", 0.674, 0.4095, 0.567], ["O", 0.8269, 0.901, 0.033], ["O", 0.825, 0.1533, 0.0097], ["O", 0.3079, 0.9439, 0.2157], ["O", 0.6242, 0.0259, 0.1047], ["La", 0.3281, 0.1052, 0.5909], ["La", 0.1864, 0.1108, 0.3041], ["In", 0.3746, 0.0363, 0.8683], ["O", 0.3275, 0.1997, 0.4073], ["In", 0.9765, 0.4945, 0.8587], ["O", 0.339, 0.2679, 0.9893], ["O", 0.0752, 0.1992, 0.4581], ["La", 0.6029, 0.7098, 0.4799], ["La", 0.3061, 0.3793, 0.1454], ["O", 0.8634, 0.2, 0.586], ["In", 0.3666, 0.8632, 0.384], ["La", 0.2196, 0.8586, 0.0331], ["O", 0.8502, 0.7167, 0.1718], ["O", 0.2513, 0.9802, 0.449], ["In", 0.8681, 0.2339, 0.8526], ["In", 0.4234, 0.2905, 0.8317], ["In", 0.2782, 0.56, 0.9225], ["O", 0.4586, 0.2993, 0.6417], ["O", 0.937, 0.5658, 0.0145], ["O", 0.5669, 0.7883, 0.138], ["In", 0.0704, 0.9506, 0.78], ["O", 0.4435, 0.5685, 0.5327], ["O", 0.3004, 0.1761, 0.772], ["O", 0.5986, 0.2466, 0.4083], ["In", 0.4746, 0.9496, 0.1532], ["O", 0.225, 0.4574, 0.5146], ["O", 0.66, 0.5908, 0.0086], ["O", 0.4042, 0.5404, 0.0477], ["La", 0.5354, 0.5124, 0.6934], ["O", 0.7586, 0.383, 0.0936], ["In", 0.9046, 0.128, 0.4257], ["O", 0.2049, 0.0126, 0.9056], ["O", 0.8833, 0.2591, 0.3152], ["In", 0.9483, 0.024, 0.0045], ["O", 0.5223, 0.1271, 0.8541], ["O", 0.6948, 0.8578, 0.5971], ["O", 0.1368, 0.5732, 0.8082], ["La", 0.942, 0.2868, 0.1296], ["In", 0.1191, 0.8805, 0.5184], ["In", 0.8491, 0.8863, 0.511], ["In", 0.0066, 0.7023, 0.6916], ["O", 0.9427, 0.4815, 0.2316], ["O", 0.4664, 0.8308, 0.54], ["O", 0.8848, 0.4873, 0.4585], ["La", 0.4292, 0.356, 0.4572], ["O", 0.1491, 0.5613, 0.3083], ["In", 0.5993, 0.075, 0.4104], ["La", 0.5191, 0.7492, 0.9381], ["O", 0.9883, 0.7489, 0.516], ["O", 0.3832, 0.939, 0.7212], ["O", 0.3415, 0.4577, 0.7859], ["O", 0.3979, 0.4686, 0.2988], ["O", 0.0343, 0.881, 0.9371], ["O", 0.9906, 0.3321, 0.9369], ["O", 0.5274, 0.9438, 0.3267], ["O", 0.9876, 0.9675, 0.4276], ["In", 0.2989, 0.5965, 0.4055], ["In", 0.765, 0.7852, 0.7492], ["O", 0.0889, 0.7305, 0.1028], ["O", 0.1726, 0.4653, 0.0334], ["O", 0.9957, 0.1095, 0.8279], ["O", 0.7168, 0.6335, 0.6507], ["La", 0.9219, 0.6551, 0.3554], ["O", 0.6898, 0.5547, 0.2881], ["In", 0.6921, 0.4326, 0.9409], ["La", 0.0657, 0.3929, 0.3943], ["O", 0.8147, 0.4075, 0.8048], ["La", 0.7391, 0.3817, 0.3682], ["O", 0.7651, 0.0201, 0.3974], ["O", 0.2459, 0.7509, 0.4818], ["O", 0.425, 0.7069, 0.3288], ["La", 0.518, 0.6009, 0.1923], ["La", 0.6491, 0.2262, 0.6573], ["O", 0.8919, 0.6916, 0.8331], ["O", 0.5067, 0.696, 0.7522], ["In", 0.1878, 0.4529, 0.6841], ["O", 0.7715, 0.7759, 0.3898], ["In", 0.6695, 0.0565, 0.939], ["O", 0.1436, 0.8113, 0.6928], ["O", 0.5818, 0.3681, 0.8294], ["O", 0.5411, 0.0735, 0.578], ["O", 0.1041, 0.308, 0.7265], ["O", 0.4189, 0.9172, 0.9898], ["In", 0.8191, 0.4908, 0.6268], ["In", 0.9309, 0.7506, 0.0065], ["La", 0.3334, 0.7474, 0.6743], ["In", 0.0774, 0.5631, 0.1417], ["O", 0.742, 0.1316, 0.7955], ["In", 0.0314, 0.1803, 0.6355], ["La", 0.7312, 0.8795, 0.208], ["O", 0.0615, 0.115, 0.1017], ["O", 0.1426, 0.3002, 0.2365], ["O", 0.6415, 0.8892, 0.8327], ["La", 0.1599, 0.2145, 0.9116], ["In", 0.5528, 0.9252, 0.6739], ["O", 0.3152, 0.7304, 0.9047], ["In", 0.7943, 0.5539, 0.1335], ["O", 0.9125, 0.8753, 0.6882], ["O", 0.9821, 0.5256, 0.6749]]}, "structure_after_r2scan": {"lattice_angstrom": [[11.841, 0.156, -0.13], [0.156, 11.965, 0.013], [-0.13, 0.013, 11.774]], "sites_fractional": [["O", 0.1271, 0.0339, 0.6351], ["O", 0.6704, 0.4131, 0.5664], ["O", 0.8281, 0.9012, 0.0371], ["O", 0.8257, 0.1532, 0.0098], ["O", 0.3068, 0.9416, 0.2112], ["O", 0.6232, 0.0274, 0.1048], ["La", 0.3226, 0.1049, 0.5854], ["La", 0.1834, 0.1088, 0.2976], ["In", 0.3724, 0.0383, 0.866], ["O", 0.3285, 0.2013, 0.4014], ["In", 0.9782, 0.4923, 0.8602], ["O", 0.3408, 0.2562, 0.9883], ["O", 0.0749, 0.1954, 0.4578], ["La", 0.6047, 0.7102, 0.4806], ["La", 0.3125, 0.3694, 0.1447], ["O", 0.8606, 0.2021, 0.5813], ["In", 0.3655, 0.8635, 0.3808], ["La", 0.2229, 0.8565, 0.0299], ["O", 0.859, 0.7159, 0.1754], ["O", 0.2484, 0.9805, 0.4462], ["In", 0.8649, 0.235, 0.853], ["In", 0.4246, 0.2876, 0.8304], ["In", 0.2812, 0.5584, 0.9273], ["O", 0.4582, 0.3022, 0.6436], ["O", 0.9362, 0.5651, 0.0148], ["O", 0.5691, 0.7885, 0.141], ["In", 0.0664, 0.9529, 0.7786], ["O", 0.4331, 0.5727, 0.54], ["O", 0.297, 0.1788, 0.7665], ["O", 0.5989, 0.2483, 0.4078], ["In", 0.4756, 0.9504, 0.1521], ["O", 0.2243, 0.4532, 0.5154], ["O", 0.6593, 0.594, 0.0068], ["O", 0.4082, 0.5182, 0.0517], ["La", 0.5356, 0.5111, 0.6955], ["O", 0.7579, 0.3871, 0.0981], ["In", 0.9037, 0.1252, 0.424], ["O", 0.2031, 0.0147, 0.905], ["O", 0.8823, 0.2573, 0.3143], ["In", 0.9481, 0.0226, 0.0115], ["O", 0.521, 0.1243, 0.8502], ["O", 0.694, 0.8606, 0.5952], ["O", 0.138, 0.5748, 0.8106], ["La", 0.9426, 0.2874, 0.1311], ["In", 0.1185, 0.8818, 0.5193], ["In", 0.8484, 0.887, 0.5106], ["In", 0.0117, 0.7021, 0.6969], ["O", 0.9444, 0.4792, 0.2325], ["O", 0.4668, 0.8327, 0.5382], ["O", 0.8851, 0.4801, 0.4608], ["La", 0.426, 0.3557, 0.4583], ["O", 0.1396, 0.5685, 0.3156], ["In", 0.596, 0.0778, 0.4059], ["La", 0.5293, 0.7558, 0.9356], ["O", 0.9912, 0.7484, 0.5192], ["O", 0.3834, 0.9396, 0.7195], ["O", 0.3421, 0.4561, 0.7895], ["O", 0.3936, 0.4714, 0.2995], ["O", 0.0329, 0.8849, 0.9378], ["O", 0.99, 0.3305, 0.9383], ["O", 0.5251, 0.9455, 0.3266], ["O", 0.9849, 0.9645, 0.4245], ["In", 0.2955, 0.5985, 0.406], ["In", 0.7673, 0.7879, 0.7463], ["O", 0.0984, 0.7234, 0.0914], ["O", 0.1758, 0.4635, 0.0355], ["O", 0.9954, 0.1157, 0.8203], ["O", 0.7185, 0.6362, 0.6469], ["La", 0.9247, 0.6495, 0.3635], ["O", 0.6877, 0.5559, 0.2873], ["In", 0.6907, 0.434, 0.9428], ["La", 0.0677, 0.3876, 0.3957], ["O", 0.8123, 0.4098, 0.8056], ["La", 0.7389, 0.381, 0.366], ["O", 0.7631, 0.0206, 0.3954], ["O", 0.2449, 0.7546, 0.4793], ["O", 0.423, 0.7055, 0.3294], ["La", 0.5137, 0.6011, 0.1912], ["La", 0.6498, 0.226, 0.652], ["O", 0.8942, 0.6964, 0.8348], ["O", 0.5109, 0.6944, 0.7522], ["In", 0.1893, 0.4533, 0.686], ["O", 0.771, 0.7751, 0.3916], ["In", 0.6699, 0.0569, 0.9382], ["O", 0.1459, 0.8114, 0.6975], ["O", 0.5821, 0.3647, 0.8324], ["O", 0.5385, 0.0774, 0.5736], ["O", 0.0995, 0.3142, 0.7253], ["O", 0.4198, 0.9193, 0.9878], ["In", 0.8182, 0.4902, 0.6277], ["In", 0.9347, 0.7513, 0.0069], ["La", 0.3371, 0.7493, 0.671], ["In", 0.0778, 0.5608, 0.143], ["O", 0.7412, 0.1321, 0.7947], ["In", 0.03, 0.1827, 0.637], ["La", 0.734, 0.8786, 0.2107], ["O", 0.0593, 0.1084, 0.1147], ["O", 0.1412, 0.3008, 0.2331], ["O", 0.644, 0.8921, 0.8319], ["La", 0.1595, 0.215, 0.9073], ["In", 0.5525, 0.9311, 0.6712], ["O", 0.3261, 0.7246, 0.9149], ["In", 0.7956, 0.5577, 0.1344], ["O", 0.9127, 0.879, 0.6879], ["O", 0.9794, 0.5286, 0.6791]]}, "run_times": ["r²SCAN and HSE06 on the channel's crystal in our DFT code (4 atoms): 11 s on 16 vCPUs (Intel Xeon).", "melt, quench and vibrations of the glass with PET-MAD, 6 runs (105 atoms): 1,956 to 1,993 s each on 4 vCPUs (AMD EPYC).", "r²SCAN relaxation of the glass in our DFT code, 6 runs (105 atoms): 412 to 1,468 s each on 16 vCPUs (Intel Xeon).", "levels of the glass in our DFT code, once with HSE06 and twice with dielectric-dependent PBE0, 6 runs (105 atoms): 427 to 1,311 s each on 16 vCPUs (Intel Xeon).", "melt and quench of the insulator on the channel with PET-MAD, 10 runs (287 atoms): 978 to 1,679 s each on 16 vCPUs (AMD EPYC).", "r²SCAN relaxation of the stack in our DFT code, 10 runs (377 atoms): 494 to 1,819 s each on 16 vCPUs (Intel Xeon)."]}